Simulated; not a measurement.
{"formula": "HgZnS2", "space_group": "Pmn2_1", "property": "spin–orbit splittings at the band edges", "method": {"name": "r²SCAN with spin–orbit coupling", "program": "dft", "known_error": "In our tests on 11 semiconductors with no atom heavier than tellurium, r²SCAN's split-off energies were typically 5% under the measured ones (in Carrier and Wei, arXiv:cond-mat/0403409), while its gaps are usually too narrow, and its spin splittings have had only one test against measurement (Sakano et al., arXiv:1205.3005)."}, "notes": ["The bands, and so the gap, were made self-consistent with spin–orbit coupling, with no atom moved."], "caution": "Some of these results are doubtful; see the notes after them.", "structure": {"cell": {"a": 3.957, "b": 7.012, "c": 6.495}, "sites": [["Hg", "2a", 0, 0.1002, 0], ["Zn", "2a", 0, 0.4212, 0.4962], ["S", "2a", 0, 0.1066, 0.6062], ["S", "2a", 0, 0.4409, 0.1331]], "relaxed_in": "r²SCAN", "starting_structure": "a calculated one from the Alexandria database"}, "values": {"r²SCAN_gap_without_the_coupling_eV": 0.89, "r²SCAN_gap_with_the_coupling_eV": 0.88, "valence_top_at": "Γ", "conduction_bottom_at": "Γ", "valence_spin_splitting_meV": 0, "valence_spin_splitting_coefficient_α_eV_Å": 0.17, "conduction_spin_splitting_meV": 0, "conduction_spin_splitting_coefficient_α_eV_Å": "under 0.05"}, "ground_state": {"method": "r²SCAN", "program": "dft", "energy_above_hull_meV_per_atom": 39, "magnetic_order": "none"}, "notes_on_the_results": {"notes": ["r²SCAN's gap with the coupling, 0.88 eV, is well under HSE06's with spin–orbit coupling, 1.49, which can make the spin splittings many times too large.", "Without the coupling, neither edge is a threefold level that lies clear of the other bands, so no split-off energy is given.", "Spins at the valence edge: the band's two branches lie within 1 meV of each other. Near Γ they part by 2αk, with a linear coefficient α of 0.17 eV Å along [1 0 0], 0.09 along [0 1 0], and next to nothing at right angles to both. The spins circle round the point at right angles to k, in Rashba's pattern. Their component along any one axis makes up at most 80% of their squared length, with each direction of k weighted by its splitting squared. Rashba's pattern makes up 90% of the spins' squared length, with the same weights.", "Spins at the conduction edge: the band's two branches lie within 1 meV of each other. Near Γ they have no splitting that is linear in k, or one with a coefficient under 0.05 eV Å. The fit gives about 0.025, which is too small to be resolved here.", "The remaining notes are on the crystal's structure and ground state.", "Another structure of this formula, one built by analogy in space group P-4m2, lies 5 meV per atom below the crystal.", "Without spin–orbit coupling, a narrow gap in r²SCAN of a compound of Sb, Te, Hg or Tl can be too wide as well as too narrow."]}, "run_times": {"this_property": ["r²SCAN+SOC single point with band energies (8 atoms, 90 k-points, with a search for the band edges over many further k-points): 27 s on 16 vCPUs (AMD EPYC)."]}}